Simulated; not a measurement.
{"formula": "CoTa8Se8", "space_group": "Pnma", "property": "a calculation that gave no result", "of": {"calculation": "a search for hops corrected by DFT", "settings": {"ion": "Se", "by": "vacancy", "directions": 3}}, "method": {"name": "a search for hops corrected by DFT, for the crystal as relaxed in r²SCAN", "program": "UPET 0.3.1, and the DFT code"}, "caution": "The crystal's structure or ground state is in some doubt; see the notes after the results.", "structure": {"cell": {"a": 22.833, "b": 3.441, "c": 17.065}, "sites": [["Co", "4c", 0.0569, 0.25, 0.2063], ["Ta", "4c", 0.0143, 0.25, 0.8352], ["Ta", "4c", 0.0444, 0.25, 0.0386], ["Ta", "4c", 0.1676, 0.25, 0.2896], ["Ta", "4c", 0.2472, 0.25, 0.5445], ["Ta", "4c", 0.313, 0.25, 0.9341], ["Ta", "4c", 0.3774, 0.25, 0.6549], ["Ta", "4c", 0.4396, 0.25, 0.816], ["Ta", "4c", 0.4514, 0.25, 0.1977], ["Se", "4c", 0.0286, 0.25, 0.5889], ["Se", "4c", 0.1004, 0.25, 0.4218], ["Se", "4c", 0.1161, 0.25, 0.7652], ["Se", "4c", 0.1615, 0.25, 0.0461], ["Se", "4c", 0.2642, 0.25, 0.389], ["Se", "4c", 0.2708, 0.25, 0.7076], ["Se", "4c", 0.3314, 0.25, 0.0853], ["Se", "4c", 0.4278, 0.25, 0.4291]], "relaxed_in": "r²SCAN", "starting_structure": "a calculated one from the Materials Project"}, "ground_state": {"method": "r²SCAN", "program": "dft", "energy_above_hull_meV_per_atom": 0, "magnetic_order": "antiferromagnetic"}, "notes_on_the_results": {"notes": ["No barrier is given for Se by vacancies in all three directions, since a calculation of the supercell couldn't be completed. The search ran in the learned potential PET-OMat, in a supercell of 272 atoms that repeats every 13.8 Å, with the crystal's lattice held. The vacancy is neutral, since the crystal is a metal. As the potential relaxes it, without DFT, the vacancy is lowest at Se8. It is 0.10 eV higher at Se2, 0.31 eV higher at Se1, 0.39 eV higher at Se3 and 0.65 eV higher at Se7. In r²SCAN, with the potential's correction for the cell's size, Se2 is the lowest, and Se8 is 0.02 eV higher. Energies are counted from the vacancy's lowest form, and the potential's values, with the same correction for the cell's size, are in brackets. Those values and all of the potential's other figures below come from structures that the potential relaxed and DFT didn't. The potential's figures are counted from its own lowest form, which it puts 0.10 eV below the one that is lowest in r²SCAN. The vacancy's hops calculated in r²SCAN are one from Se1 to Se3, of 3.61 Å along ⟨102⟩, with its saddle at 2.01 eV (2.35); one from Se2 to Se7, of 3.63 Å, at 2.50 eV (2.53); one from Se2 to Se1, of 3.29 Å in the ac plane, at 2.85 eV (2.52); one from Se4 to Se6, of 3.60 Å, at 3.09 eV (2.65); one from Se7 to Se6, of 3.57 Å, at 3.17 eV (2.69). DFT's steps broke off before they had settled the saddle at 3.17 eV, so that energy is only the last step's, and is no result. For the saddle at 3.17 eV, DFT's energy is that of a structure which the potential relaxed and DFT didn't. The potential's own energies, on structures that it relaxed and DFT didn't, give 2.69 eV. Taken as they stand, DFT's give a path in all three directions at 3.09 eV, which includes +0.01 eV for the cell's size, from structures that the potential relaxed and DFT didn't. That figure comes from a run that broke down, so it is no result. The path also needs 5 other kinds of hop, with lower saddles, which only the potential calculated. In the supercell the potential has 1.83 eV for the saddle that limits its own easiest path, and on the same structures, with no atom moved, a second potential, MACE-MPA-0, has 1.34 eV.", "The remaining notes are on the crystal's structure and ground state.", "DFT often gives a metal weak moments that the real one lacks, so this one's may not be real."]}, "run_times": {"this_calculation": ["The learned potential PET-OMat, relaxations and nudged elastic bands for a vacancy's hops, then single points of the smaller cell in MACE-MPA-0 (271 atoms, at least 21 paths, minima and saddles relaxed again with 543 atoms): 22 min on 16 vCPUs (Intel Xeon).", "The learned potential PET-OMat, finite-difference Hessian to precondition DFT's steps, 7 runs (271 atoms): 8.8 to 9.7 min each on 4 vCPUs (AMD EPYC), summing to 66 min.", "r²SCAN single point, 25 runs (271 atoms, 12 k-points, spin-polarised): 13 to 58 min each on 32 vCPUs, summing to 12 h.", "r²SCAN single point, out of memory (271 atoms, 12 k-points, spin-polarised): 18 s on 16 vCPUs (Intel Xeon).", "Together these used 386 vCPU-hours."]}}